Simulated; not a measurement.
{"formula": "Se2Br", "space_group": "C2/m", "property": "effective masses", "method": {"name": "r²SCAN+rVV10 without spin–orbit coupling or phonons, as the bare bands' conductivity masses, averaged over each edge's carriers at 300 K", "program": "The DFT code and BoltzTraP2 26.3.1"}, "notes": ["A carrier's mass is the harmonic mean over directions.", "The distance to the next band is the least at one k-point, among the states within 0.1 eV of the edge.", "Coordinates of k are in the reciprocal axes of the conventional cell."], "caution": "Some of these results are doubtful; see the notes after them.", "values": {"electron_mass_mₑ": 0.37, "electron_masses_by_direction_mₑ": {"along b": 0.16, "along [10−1]": 0.72, "at 23° from the normal to the ab plane": 1.6}, "electron_density_of_states_mass_mₑ": 0.81, "effective_density_of_conduction_states_at_300_K_per_cm3": 1.8e+19, "conduction_bottom_at": "near k = (1.03, 0, −0.32)", "distance_to_the_next_conduction_band_eV": 0.35, "hole_mass_mₑ": 0.56, "hole_masses_by_direction_mₑ": {"along c": 0.25, "along b": 1.4, "normal to the bc plane": 1.5}, "hole_density_of_states_mass_mₑ": 0.79, "effective_density_of_valence_states_at_300_K_per_cm3": 1.7e+19, "valence_top_at": "zone-boundary point k = (0, 0, 0.5)", "distance_to_the_next_valence_band_eV": 0.67}, "structure": {"cell": {"a": 13.12, "b": 3.648, "c": 7.642, "beta": 114.25}, "sites": [["Se", "4i", 0.0464, 0, 0.1745], ["Se", "4i", 0.4324, 0, 0.2376], ["Br", "4i", 0.1886, 0, 0.6608]], "relaxed_in": "r²SCAN+rVV10", "starting_structure": "a calculated one from the Alexandria database"}, "ground_state": {"method": "r²SCAN+rVV10", "program": "dft", "energy_above_hull_meV_per_atom": 23, "magnetic_order": "none"}, "notes_on_the_results": {"notes": ["The gap of these bands, 0.74 eV, is well under HSE06's with spin–orbit coupling, 1.26, so a light band's mass is probably too light.", "The remaining notes are on the crystal's structure and ground state.", "Another structure of this formula, one built by analogy with a form of Te₂Br, in space group Pnma, lies 6 meV per atom below the crystal.", "At its size, the gap in r²SCAN+rVV10 is typically 20 to 40% too narrow, by our tests, and can be under half the real one."], "on_the_method": {"known_error": "These bands' gap is far from HSE06's, which our tests don't cover, and a light band's mass can then be off by a factor of two or more."}}, "run_times": {"this_property": ["r²SCAN+rVV10 single point with band energies, 5 runs (6 atoms, 144 k-points): from 5 s (bands at 248 k-points) to 11 s (bands at 320 k-points) on 16 vCPUs, summing to 42 s.", "r²SCAN+rVV10 single point with band energies (6 atoms, 144 k-points, bands at 1 k-point): 12 s on 4 vCPUs (Intel Xeon).", "BoltzTraP2, band interpolation and Boltzmann transport (6 atoms, 3 bands, 606 irreducible k-points): 8 s on 4 vCPUs (Intel Xeon).", "Together these used 13 vCPU-minutes."]}}